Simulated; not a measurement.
{"formula": "Ba2YAg5Se6", "space_group": "C2/m", "property": "band gap under pressure", "method": {"name": "r²SCAN+rVV10, from cells of slightly less and more volume with the shape and atoms relaxed, at 0 K", "program": "dft", "known_error": "In our tests of r²SCAN on nine mostly stiff crystals without moments, the gap's dE/d ln V was on average 1.0 eV from the measured one and its dE/dP 7 meV per GPa, though a soft crystal's error per GPa can be many times that."}, "notes": ["The remaining notes are on the crystal's structure and ground state.", "r²SCAN+rVV10 puts Cu's and Ag's filled d levels too high, so such a compound's gap is typically 0.6 to 1.1 eV too narrow, and can close."], "values": {"gap_slope_with_pressure_meV_per_GPa": -33.3, "gap_slope_with_log_volume_eV": 1.73, "least_direct_gap_slope_with_log_volume_eV": -1.3, "hydrostatic_bulk_modulus_GPa": 52.0}, "structure": {"cell": {"a": 14.262, "b": 4.336, "c": 11.468, "beta": 93.48}, "sites": [["Ag", "2a", 0, 0, 0], ["Ag", "4i", 0.0243, 0, 0.2505], ["Ag", "4i", 0.3665, 0, 0.0388], ["Ba", "4i", 0.2523, 0, 0.7079], ["Y", "2d", 0, 0.5, 0.5], ["Se", "4i", 0.1296, 0, 0.4537], ["Se", "4i", 0.1632, 0, 0.0966], ["Se", "4i", 0.4166, 0, 0.2646]], "relaxed_in": "r²SCAN+rVV10", "starting_structure": "a guess, made by putting other elements into another crystal's structure, and relaxing or resizing it with learned potentials"}, "ground_state": {"method": "r²SCAN+rVV10", "program": "dft", "energy_above_hull_meV_per_atom": 0, "band_gap_eV": 1.39, "magnetic_order": "none"}, "notes_on_the_results": {"notes": ["With 2% less and more volume (steps of 0.02 in ln V), and the shape and atoms relaxed, the pressure changes by +1.09 and −0.99 GPa, which is a bulk modulus of 52.0 GPa. Each 1% of volume changes a by 0.44%, b by 0.23% and c by 0.34%, and the angles too.", "The r²SCAN+rVV10 gap changes by −35 meV when squeezed and by +35 meV when stretched, so dE/d ln V is 1.73 eV and dE/dP is −33.3 meV per GPa.", "The least direct gap changes by +26 meV when squeezed and by −26 meV when stretched, so its dE/d ln V is −1.30 eV and its dE/dP is 25.0 meV per GPa."]}, "run_times": {"this_property": ["r²SCAN+rVV10 relaxation in a fixed cell, 7 runs (14 atoms, 108 k-points): from 20 s (3 steps) to 32 s (5 steps) on 16 vCPUs (AMD EPYC), summing to 3.0 min.", "r²SCAN+rVV10 single point with band energies, 3 runs (14 atoms, bands at 37 k-points): from 10 s to 11 s (both of those: 24 k-points) on 16 vCPUs (AMD EPYC), summing to 32 s.", "Together these used 56 vCPU-minutes."]}}